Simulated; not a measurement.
{"material": "amorphous SiO₂/largely crystalline HfO₂ with an oxide layer of 50% Li and 50% Ti", "family": "dipole layers between amorphous silica and largely crystalline hafnia", "design": {"dopant": "Li", "codopant": "Ti", "share": 50}, "added_cations_1e14_per_cm2": {"Li": 3.63, "Ti": 3.63}, "method": "Learned potentials made this structure. NEP89 quenched the two films, and PET-MAD relaxed them, and then, with every mass set to 25 u, melted the middle of the stack at 5000 K, held it at 3200 K for 4.5 ps, cooled it to 1400 K in 9 ps and then to 100 K, and relaxed it. r²SCAN at 500 eV (PAW, Γ point, dipole correction) then relaxed it for up to 12 steps, towards 0.12 eV/Å. Atoms tagged 0 stayed where the potentials put them, and those tagged 2 moved as one body. The undoped stacks' and crystalline oxides' values were calculated beforehand in the DFT code, with the same PAW files. A threshold shift is the vacuum step of a blank, which is the same stack with a layer of HfO₂, less this stack's.", "check_against_measurements": "This method missed its check: for six elements, differences between mean shifts were 0.32 V off, where 0.25 was allowed and predicting no change gives 0.44. That supports a large change's direction, and not its size. The other quantities are unchecked. No measured shift was compared for Li. Measured with Ti alone, in other stacks: about +0.25 V for 1 nm of its oxide (Maeng et al., Applied Physics Letters 96, 082905, 2010).", "limits": "There is no silicon channel, gate metal or fixed charge, and the layer was put at the interface by hand. The potentials have no explicit long-range electrostatics. PET-MAD's energies favour large dipoles more than r²SCAN's do, so it probably exaggerates differences between layers. The slab's free faces can set its gap. The melt's height is fixed by an assumed volume for each oxide, which the added thickness mostly repeats.", "note": "This is one small glass. Its step scatters from glass to glass by 0.6 to 1.2 V, depending on the layer, so only the mean of many is a prediction. A state's shares are as the DFT code divides it among the atoms, and another division would give other shares.", "zero_of_the_shifts": "The blank only adds HfO₂ to HfO₂, which should shift nothing, yet its vacuum step lies 0.26 ± 0.05 V from that of the stack with no layer, for an unknown cause. So the zero of these shifts is unsure by about that much, and those from the blank were mostly more negative than the measured ones.", "threshold_shift_of_all_cells_V": {"mean": -0.652, "standard_error": 0.075, "cells": 128, "mean_from_the_stack_with_no_layer": -0.387}, "r2SCAN": {"vacuum_step_hafnia_less_silica_eV": -0.819, "slab_gap_eV": 3.213, "highest_filled_state_shares": {"Si": 0.0, "O": 0.95, "Hf": 0.05, "Li": 0.0, "Ti": 0.0}, "lowest_empty_state_shares": {"Si": 0.01, "O": 0.2, "Hf": 0.02, "Li": 0.01, "Ti": 0.76}, "threshold_shift_V": -0.725, "largest_force_left_eV_per_angstrom": 0.111, "dopants": {"Li": {"effective_coordination_number": 3.5, "oxygen_bond_angstrom": 1.937, "share_of_its_oxygens_on_Si": 0.36, "share_of_its_oxygens_on_Hf": 0.79}, "Ti": {"effective_coordination_number": 4.11, "oxygen_bond_angstrom": 1.849, "share_of_its_oxygens_on_Si": 0.35, "share_of_its_oxygens_on_Hf": 0.65}}, "Si_O_Si_bridges": 43, "oxygens_on_one_Si": 10, "O_O_bonds": 0}, "structure_from_the_learned_potentials": {"cell_angstrom": [10.5, 10.5, 28.0], "elements": "Si O Si Si Si O O O O Si O O Si O O O O O Si O O Si O O Si Si O Si O Si O O O O Si O O Si O Si O O O Si Si O Si Si Si O Si O O O Si O O O O O O O O Si O O O O O Si O O Hf O Hf O O O O O O Hf O O O Hf Hf O Hf O O Hf Hf Hf O O Hf O Hf O O Hf Hf Hf O Hf O O O Hf O O Hf Hf Hf O O O O O O Hf O O Hf O O O O O O O O O O Hf O O Hf Hf O O O O O Li Li O O O Ti O O O O Li Li O Ti Ti O Ti", "tags": "000010011100010000011100110110011101101110000110110000111001101111001000221212122212212122222111211121122122221122122121122111222221111112111111111111111111111111", "positions_angstrom": [[8.664, 9.329, 6.14], [10.185, 8.838, 6.079], [7.684, 6.596, 5.993], [7.259, 2.282, 8.419], [8.927, 8.453, 11.088], [2.057, 10.131, 6.061], [5.978, 1.662, 7.625], [2.152, 6.061, 11.238], [4.211, 7.152, 12.17], [2.758, 2.333, 9.002], [9.453, 3.037, 5.146], [3.985, 9.291, 7.536], [4.941, 5.082, 6.166], [10.274, 0.173, 9.302], [10.035, 4.465, 7.395], [1.264, 8.725, 8.124], [8.048, 9.364, 7.66], [1.68, 3.224, 8.192], [7.469, 8.053, 8.459], [3.742, 10.495, 12.022], [3.564, 7.464, 9.568], [5.352, 7.798, 13.086], [6.226, 5.941, 5.65], [8.746, 0.332, 5.529], [5.157, 4.365, 9.124], [3.674, 6.45, 10.838], [8.416, 2.32, 7.303], [9.168, 0.798, 10.34], [4.113, 3.15, 9.227], [5.539, 1.998, 6.079], [4.389, 0.881, 5.809], [10.173, 4.644, 12.217], [7.774, 7.988, 10.036], [9.744, 2.066, 11.188], [3.386, 0.126, 6.85], [2.288, 1.685, 10.395], [0.418, 4.875, 9.813], [2.026, 5.938, 6.013], [8.777, 10.068, 11.325], [5.239, 10.233, 11.444], [6.682, 3.694, 9.098], [6.88, 1.986, 5.156], [7.811, 8.13, 5.391], [4.512, 8.522, 8.837], [0.859, 4.606, 8.309], [0.432, 10.486, 17.238], [2.335, 0.422, 11.402], [1.22, 8.806, 6.503], [1.006, 4.924, 11.341], [4.772, 5.31, 10.394], [9.922, 4.499, 5.766], [8.8, 5.603, 5.371], [1.813, 5.718, 7.614], [5.887, 7.891, 8.318], [4.224, 9.561, 15.364], [1.857, 3.634, 11.906], [5.984, 9.056, 12.283], [4.932, 5.23, 7.769], [3.539, 5.602, 5.548], [10.281, 8.172, 10.228], [1.836, 9.641, 10.564], [0.9, 5.006, 5.25], [5.006, 9.709, 9.917], [0.672, 9.305, 9.503], [7.848, 1.371, 9.603], [2.899, 10.216, 18.221], [4.967, 3.49, 5.855], [1.839, 7.519, 5.76], [4.76, 8.328, 14.478], [8.409, 1.913, 5.732], [7.998, 6.759, 7.607], [3.024, 1.074, 8.094], [6.233, 5.304, 21.328], [7.344, 3.554, 21.038], [4.831, 0.233, 18.594], [10.066, 0.052, 20.84], [10.373, 2.716, 14.156], [7.675, 1.805, 22.852], [8.681, 5.529, 14.809], [4.866, 1.801, 22.804], [10.065, 3.547, 20.836], [3.568, 0.051, 22.427], [3.179, 7.314, 17.678], [2.096, 0.05, 21.035], [7.346, 0.056, 21.038], [1.725, 8.743, 17.34], [0.981, 1.801, 21.317], [6.009, 5.298, 19.294], [0.983, 8.801, 21.32], [2.424, 8.802, 22.85], [2.424, 1.804, 22.843], [8.821, 3.551, 22.425], [0.983, 5.3, 21.318], [9.944, 3.579, 18.612], [0.681, 1.692, 19.191], [8.875, 5.282, 18.453], [6.234, 8.805, 21.326], [5.149, 9.516, 16.733], [9.94, 6.933, 18.752], [6.208, 6.919, 17.293], [4.817, 0.054, 20.844], [4.868, 6.932, 18.75], [2.187, 5.325, 17.649], [8.82, 0.054, 22.427], [7.677, 5.302, 22.854], [4.094, 2.414, 15.616], [10.118, 1.802, 22.796], [4.867, 5.303, 22.803], [2.095, 7.051, 21.036], [6.23, 1.804, 21.327], [7.196, 2.081, 15.011], [1.418, 0.891, 12.676], [3.569, 7.05, 22.428], [3.566, 3.551, 22.427], [9.559, 10.495, 18.687], [10.064, 7.05, 20.836], [4.867, 8.801, 22.8], [5.762, 8.882, 19.125], [2.424, 5.301, 22.849], [6.497, 6.716, 13.411], [9.047, 3.123, 16.574], [8.823, 7.052, 22.428], [7.677, 8.808, 22.854], [6.369, 3.797, 17.289], [4.863, 3.629, 18.621], [3.657, 4.086, 16.759], [4.816, 7.052, 20.843], [10.119, 5.3, 22.793], [4.816, 3.552, 20.844], [2.096, 3.553, 21.031], [10.119, 8.797, 22.796], [7.96, 8.296, 15.33], [8.674, 8.476, 18.396], [6.049, 1.826, 19.212], [0.826, 5.328, 19.23], [7.332, 2.076, 17.214], [0.663, 8.74, 19.183], [7.345, 7.055, 21.043], [8.639, 3.584, 14.605], [7.082, 8.672, 17.055], [1.069, 3.581, 17.409], [7.781, 0.076, 17.443], [3.414, 2.06, 18.753], [3.556, 5.217, 19.042], [5.223, 1.539, 16.972], [8.626, 3.891, 11.347], [0.546, 2.63, 15.884], [2.245, 1.702, 16.018], [8.963, 7.679, 12.483], [2.625, 9.281, 15.605], [8.153, 7.064, 14.033], [8.736, 1.929, 18.788], [4.805, 3.068, 13.863], [0.706, 6.923, 17.138], [4.296, 0.516, 14.668], [2.156, 0.365, 14.514], [7.17, 5.368, 17.748], [6.041, 1.092, 11.836], [6.264, 2.209, 13.322], [1.967, 1.401, 17.891], [7.531, 3.404, 12.851], [0.514, 2.56, 12.463]]}, "structure_after_r2SCAN": {"cell_angstrom": [10.5, 10.5, 28.0], "elements": "Si O Si Si Si O O O O Si O O Si O O O O O Si O O Si O O Si Si O Si O Si O O O O Si O O Si O Si O O O Si Si O Si Si Si O Si O O O Si O O O O O O O O Si O O O O O Si O O Hf O Hf O O O O O O Hf O O O Hf Hf O Hf O O Hf Hf Hf O O Hf O Hf O O Hf Hf Hf O Hf O O O Hf O O Hf Hf Hf O O O O O O Hf O O Hf O O O O O O O O O O Hf O O Hf Hf O O O O O Li Li O O O Ti O O O O Li Li O Ti Ti O Ti", "tags": "000010011100010000011100110110011101101110000110110000111001101111001000221212122212212122222111211121122122221122122121122111222221111112111111111111111111111111", "positions_angstrom": [[8.664, 9.329, 6.14], [10.185, 8.838, 6.079], [7.684, 6.596, 5.993], [7.259, 2.282, 8.419], [8.936, 8.467, 11.083], [2.057, 10.131, 6.061], [5.978, 1.662, 7.625], [2.164, 6.068, 11.239], [4.219, 7.188, 12.128], [2.76, 2.336, 8.996], [9.453, 3.037, 5.146], [3.985, 9.291, 7.536], [4.941, 5.082, 6.166], [10.28, 0.178, 9.288], [10.035, 4.465, 7.395], [1.264, 8.725, 8.124], [8.048, 9.364, 7.66], [1.68, 3.224, 8.192], [7.469, 8.053, 8.459], [3.749, 10.515, 12.002], [3.552, 7.458, 9.541], [5.358, 7.825, 13.055], [6.226, 5.941, 5.65], [8.746, 0.332, 5.529], [5.157, 4.365, 9.119], [3.676, 6.458, 10.821], [8.416, 2.32, 7.303], [9.171, 0.804, 10.323], [4.116, 3.15, 9.222], [5.539, 1.998, 6.079], [4.389, 0.881, 5.809], [10.185, 4.668, 12.207], [7.78, 7.997, 10.034], [9.742, 2.091, 11.14], [3.386, 0.126, 6.85], [2.283, 1.701, 10.392], [0.444, 4.866, 9.817], [2.026, 5.938, 6.013], [8.796, 10.081, 11.32], [5.247, 10.254, 11.426], [6.682, 3.694, 9.09], [6.88, 1.986, 5.156], [7.811, 8.13, 5.391], [4.512, 8.522, 8.837], [0.859, 4.606, 8.309], [0.389, 10.512, 17.162], [2.34, 0.431, 11.39], [1.22, 8.806, 6.503], [1.022, 4.929, 11.349], [4.774, 5.318, 10.381], [9.922, 4.499, 5.766], [8.8, 5.603, 5.371], [1.813, 5.718, 7.614], [5.887, 7.891, 8.318], [4.189, 9.592, 15.305], [1.872, 3.641, 11.917], [6.002, 9.082, 12.262], [4.932, 5.23, 7.769], [3.539, 5.602, 5.548], [10.288, 8.18, 10.224], [1.848, 9.651, 10.55], [0.9, 5.006, 5.25], [5.002, 9.71, 9.906], [0.678, 9.312, 9.5], [7.842, 1.349, 9.582], [2.865, 10.237, 18.144], [4.967, 3.49, 5.855], [1.839, 7.519, 5.76], [4.728, 8.352, 14.426], [8.409, 1.913, 5.732], [7.998, 6.759, 7.607], [3.024, 1.074, 8.094], [6.169, 5.333, 21.249], [7.281, 3.583, 20.959], [4.787, 0.256, 18.527], [10.002, 0.08, 20.761], [10.333, 2.717, 14.103], [7.611, 1.834, 22.773], [8.675, 5.558, 14.784], [4.802, 1.83, 22.725], [10.001, 3.576, 20.757], [3.505, 0.08, 22.348], [3.138, 7.345, 17.615], [2.033, 0.079, 20.956], [7.282, 0.085, 20.959], [1.688, 8.764, 17.268], [0.917, 1.83, 21.238], [5.957, 5.322, 19.208], [0.919, 8.83, 21.241], [2.36, 8.831, 22.771], [2.36, 1.833, 22.764], [8.757, 3.58, 22.346], [0.919, 5.329, 21.239], [9.902, 3.613, 18.538], [0.637, 1.719, 19.111], [8.833, 5.316, 18.377], [6.17, 8.834, 21.247], [5.12, 9.556, 16.664], [9.902, 6.958, 18.671], [6.178, 6.95, 17.22], [4.753, 0.083, 20.765], [4.827, 6.956, 18.674], [2.15, 5.351, 17.573], [8.756, 0.082, 22.348], [7.613, 5.331, 22.775], [4.069, 2.445, 15.535], [10.054, 1.831, 22.717], [4.803, 5.332, 22.724], [2.031, 7.08, 20.957], [6.166, 1.833, 21.248], [7.166, 2.102, 14.928], [1.4, 0.89, 12.648], [3.505, 7.079, 22.349], [3.503, 3.58, 22.348], [9.52, 10.525, 18.615], [10.0, 7.079, 20.757], [4.803, 8.83, 22.721], [5.719, 8.901, 19.05], [2.36, 5.33, 22.77], [6.486, 6.727, 13.386], [9.013, 3.148, 16.502], [8.759, 7.08, 22.349], [7.613, 8.836, 22.774], [6.336, 3.816, 17.213], [4.819, 3.644, 18.546], [3.616, 4.097, 16.694], [4.752, 7.081, 20.764], [10.055, 5.328, 22.714], [4.752, 3.58, 20.766], [2.032, 3.582, 20.952], [10.055, 8.826, 22.717], [7.937, 8.358, 15.261], [8.64, 8.5, 18.314], [6.01, 1.855, 19.131], [0.785, 5.36, 19.147], [7.294, 2.095, 17.149], [0.626, 8.767, 19.099], [7.281, 7.084, 20.964], [8.615, 3.612, 14.558], [7.045, 8.701, 16.996], [1.027, 3.602, 17.337], [7.717, 0.101, 17.407], [3.378, 2.063, 18.706], [3.505, 5.236, 18.965], [5.169, 1.581, 16.906], [8.648, 3.936, 11.322], [0.501, 2.617, 15.834], [2.222, 1.738, 15.939], [8.977, 7.692, 12.474], [2.592, 9.308, 15.539], [8.141, 7.087, 14.016], [8.702, 1.96, 18.714], [4.804, 3.112, 13.785], [0.662, 6.955, 17.052], [4.262, 0.543, 14.602], [2.101, 0.386, 14.485], [7.121, 5.391, 17.681], [6.049, 1.116, 11.772], [6.263, 2.262, 13.25], [1.934, 1.429, 17.824], [7.527, 3.471, 12.797], [0.507, 2.558, 12.436]]}, "run_times": ["melt and quench of 2 cells with the learned potential PET-MAD, 64 runs (162 atoms): 2,114 to 5,623 s each on 4 vCPUs (AMD EPYC, Intel Xeon).", "r²SCAN relaxation, 128 runs (162 atoms): 72 to 1,006 s each on 16 vCPUs (AMD EPYC, Intel Xeon).", "HSE06 single point, 4 runs (162 atoms): 407 to 1,090 s each on 16 vCPUs (AMD EPYC, Intel Xeon)."]}